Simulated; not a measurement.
{"title": "Diffusion of Li through Nb₂N, by Nb vacancies", "series": ["Guests in Nb₂N, on the Nb site", "Li in conducting nitrides, on a metal's site"], "method": "Plane-wave PAW DFT in our DFT code, in a neutral periodic cell of the ideal crystal, of fixed size, at 0 K, with no zero-point energy or spin–orbit coupling. The learned potential PET-OMat-S 1.0 proposed starting structures, and gives none of the values. r²SCAN relaxed them with quicker settings: a 2×2×2 k-mesh, a smearing of 0.2 eV, coarser grids, larger cores for a host's late metals, and plane waves that fade out around 390 eV. r²SCAN's energies are single points at those structures, on a 6×6×6 mesh (interpolated from a coarser one) with that cutoff at 510 eV and a search for lower electronic and magnetic states, and are extrapolated from a smearing of 0.1 eV to none. PBEsol, RPBE and optB86b-vdW gave single points on the coarse mesh, with spin only where r²SCAN has moments and with those structures stretched to each one's own lattice, and take r²SCAN's correction for the mesh.", "search": "The potential found 23 forms and tried 96 paths between them. r²SCAN then made 20 relaxations, screened the saddles that could matter by single points, and made 13 climbing-image elastic bands, from bent starts. No saddle's vibrations were calculated. The search allows one vacancy, within 5.5 Å of the guest, and at most one host atom on a wrong site, so it leaves out clusters of vacancies. This is diffusion through the perfect lattice, while in a real film grain boundaries are often much faster.", "definitions": "The migration barrier is the highest saddle of the lowest path found on which the guest can travel without end, over the defect's lowest form. The pair has to travel as a whole, so the vacancy must also get round the guest, or leave it and come back. A binding energy is positive where the two attract. The activation energies are the highest saddle over the lone guest on its site, with and without the cost of making the vacancy, and hold at low temperature while few guests are paired. But where a vacancy costs less than the binding energy, most guests on these sites are paired in equilibrium, so the one with equilibrium vacancies counts from the pair, and equals the migration barrier. Clusters aren't allowed for. A guest that prefers another sort of site has to pay that difference too. A removed host atom goes to a reservoir at either of two limits. Each is where the host meets that pure element (body-centred cubic Nb; N₂ gas) or, if that comes first, where the other element's vacancies cost nothing. Each method has its own limits, which are named as in r²SCAN. These are outer bounds, which ignore antisites, the host's other compounds and any that the guest would form. A relaxation volume is by how much the defect would swell the crystal at a fixed shape (which the bulk modulus also assumes), and directions are on the conventional cell's three axes.", "known_errors": "Against measurements, the main method's activation energies with equilibrium vacancies, taken at a pure element's chemical potential or midway between the two and not at these records' narrower limits, were 51% off on average (2.25 eV, and at worst 101% too high, for Mo in MoSi₂) for 10 cases in TiC, ZrC, NbC, NiAl, MoSi₂, TiSi₂, CoSi₂ and TiN, and 9 were too high. That misses our mark for the values. The other functionals erred alike. The cell's size and the search's limits explain a part. The rest, which wasn't tested, is probably that real samples are off stoichiometry, and diffuse by clusters of defects or along boundaries. So diffusion in a real film may be many decades faster. The barrier wasn't checked apart from the other terms. In tests, a final mesh 1.6 times as dense moved 9 barriers by 0.01 eV on average (0.4% of their size, and 0.03 eV at most), and 21 vacancies' formation energies by 0.03 eV on average (1.4% of their size, and 0.13 eV at most). Cells of twice the size moved 14 barriers by 0.09 eV on average (3.0% of their size, and 0.39 eV at most), and 12 vacancies' formation energies by 0.07 eV on average (2.3% of their size, and 0.29 eV at most). VASP in our DFT code's place moved 7 barriers by 0.01 eV on average (0.3% of their size, and 0.02 eV at most), and 4 vacancies' formation energies by 0.01 eV on average (0.3% of their size, and 0.02 eV at most). The search can miss a lower path or form. Of 53 routes that a test searched again, twice as hard and with other potentials, 4 ended with a saddle or a resting form over 0.1 eV lower, and 2 with one that much higher, by up to 23% of the barrier. Binding energies are less sure in proportion. The denser mesh moved 7 of them by 0.03 eV on average (9% of their size, and 0.06 eV at most), and the larger cells moved 10 by 0.04 eV (10%, and 0.14 eV at most).", "host": {"name": "Nb₂N", "structure": "ε-Fe₂N type, a hexagonal metal with half its octahedral holes filled", "space_group": "P-31m (162)", "r²SCAN lattice constants, Å": [5.304, 5.304, 4.977], "r²SCAN bulk modulus, GPa": 270, "supercell": "108 sites, at least 11.72 Å from their images", "formation energy, eV per atom": {"r²SCAN": -1.05, "PBEsol": -1.07, "RPBE": -0.81, "optB86b-vdW": -1.05}, "r²SCAN mean Bader charges, e": {"Nb": 0.89, "N": -1.78}, "r²SCAN chemical potentials, in eV from the pure elements'": {"Nb-rich": {"Nb": 0.0, "N": -3.15}, "N-rich": {"Nb": -1.58, "N": 0.0}}}, "values": {"migration barrier, eV": {"r²SCAN": 3.16, "PBEsol": 3.14, "RPBE": 3.01, "optB86b-vdW": 3.03}, "vacancy's formation energy, eV": {"against pure Nb": {"r²SCAN": 2.93, "PBEsol": 3.18, "RPBE": 2.66, "optB86b-vdW": 3.1}, "Nb-rich": {"r²SCAN": 2.93, "PBEsol": 3.18, "RPBE": 2.66, "optB86b-vdW": 3.1}, "N-rich": {"r²SCAN": 1.35, "PBEsol": 1.58, "RPBE": 1.44, "optB86b-vdW": 1.52}}, "activation energy with equilibrium vacancies, eV": {"Nb-rich": {"r²SCAN": 5.78, "PBEsol": 6.0, "RPBE": 5.37, "optB86b-vdW": 5.82}, "N-rich": {"r²SCAN": 4.2, "PBEsol": 4.39, "RPBE": 4.15, "optB86b-vdW": 4.24}}, "binding energy of the lowest pair, eV": {"r²SCAN": 0.31, "PBEsol": 0.32, "RPBE": 0.3, "optB86b-vdW": 0.31}, "activation energy at a fixed concentration of vacancies, eV": {"r²SCAN": 2.85, "PBEsol": 2.82, "RPBE": 2.71, "optB86b-vdW": 2.72}, "r²SCAN binding energy of a pair 4.98 Å apart, partly with the quicker settings, eV": -0.01, "the path's highest hop that moves the guest": {"in which": "the guest moves 3.01 Å", "its top over the lowest pair, eV": {"r²SCAN": 1.45, "PBEsol": 1.46, "RPBE": 1.34, "optB86b-vdW": 1.42}}, "directions": "That barrier is for travel within the (0 0 1) plane or any equivalent. A vacancy that goes further than 5.5 Å from the guest wasn't tried, and might open more directions at that barrier.", "migration barrier in all three dimensions (an upper bound), eV": {"r²SCAN": 3.65, "PBEsol": 3.58, "RPBE": 3.48, "optB86b-vdW": 3.47}, "agreement": "r²SCAN, PBEsol, RPBE and optB86b-vdW put the migration barrier from 3.01 to 3.16 eV, a spread of 5% of r²SCAN's value."}, "rates": {"about": "Each is log₁₀ of a rate in s⁻¹, as ν exp(−E/kT) with that functional's energy. ν is 4.2 THz, the frequency in a sine-shaped well of the limiting hop's r²SCAN height, length and mass. That leaves out the entropy and the number of equivalent hops, which can add two or more decades, and an error of 0.1 eV is 0.75 decades at 400 °C.", "one pair's passages over the highest saddle": {"100 °C": {"r²SCAN": -30.0, "PBEsol": -29.8, "RPBE": -28.1, "optB86b-vdW": -28.3}, "400 °C": {"r²SCAN": -11.0, "PBEsol": -10.9, "RPBE": -9.9, "optB86b-vdW": -10.1}, "800 °C": {"r²SCAN": -2.2, "PBEsol": -2.1, "RPBE": -1.5, "optB86b-vdW": -1.6}}}, "the lowest form, in r²SCAN": {"form": "The guest is on a site of Nb, 0.11 Å from its centre. Empty site: Nb (3.1 Å from the guest).", "guest's nearest atoms' distances, Å": {"N": [2.12, 2.12, 2.15]}, "guest's Bader charge, e": 0.86, "guest's Bader volume, Å³": 3.2, "guest's moment, μB": 0.0, "relaxation volume, Å³": -6.9, "atoms around the guest (x y z from it, Å)": "N 1.79 -0.04 -1.14; N -0.86 -1.57 -1.14; N -0.83 1.44 1.37; Nb 0.90 -1.55 -2.36; Nb 0.94 1.46 -2.41; Nb -1.73 -0.09 -2.41; Nb 0.03 2.98 0.13; Nb -2.60 1.46 0.13; Nb 2.67 1.47 0.10; Nb -2.61 -1.58 0.10; Nb 2.67 -1.56 0.11; Nb 0.02 -3.09 0.11; Nb 0.93 1.47 2.58; Nb -1.74 -0.07 2.58"}, "the highest saddle, in r²SCAN": {"on a hop in which": "an atom of Nb moves 3.04 Å", "that atom's nearest atoms' distances, Å": {"N": [2.04, 2.38, 2.49], "Nb": [2.64], "Li": [2.65]}, "guest's nearest atoms' distances, Å": {"N": [2.04, 2.1, 2.18], "Nb": [2.65]}, "guest's Bader charge, e": 0.85, "guest's Bader volume, Å³": 2.9, "guest's moment, μB": 0.0, "relaxation volume, Å³": -6.8, "atoms around the guest (x y z from it, Å)": "N 1.80 -0.08 -0.96; N -0.88 -1.63 -0.98; N -0.77 1.29 1.59; Nb 0.04 -0.89 2.50; Nb 0.94 1.42 -2.21; Nb -1.76 -0.14 -2.22; Nb 0.89 -1.62 -2.15; Nb -2.56 1.35 0.43; Nb 0.05 2.94 0.32; Nb 2.67 1.43 0.29; Nb 2.60 -1.60 0.35; Nb -2.60 -1.65 0.28; Nb 0.02 -3.09 0.34; Nb 0.93 1.59 2.77"}, "path": {"about": "Energies here are r²SCAN's with the quicker settings, over form A, which is the lowest with the final ones. These hops can be repeated without end, and each round advances the guest by 2.65 Å along [1 0 0] on average.", "forms": {"A": {"energy, eV": 0.0, "form": "The guest is on a site of Nb, 0.11 Å from its centre. Empty site: Nb (3.1 Å from the guest)."}, "B": {"energy, eV": 0.75, "form": "The guest is on a site of Nb, 0.03 Å from its centre. Empty site: Nb (3.0 Å from the guest)."}}, "hops": [{"from": "A", "to": "B", "in which": "an atom of Nb moves 3.04 Å", "top, eV": 3.13}, {"from": "B", "to": "B", "in which": "the guest moves 3.01 Å", "top, eV": 1.42}, {"from": "B", "to": "A", "in which": "an atom of Nb moves 3.04 Å", "top, eV": 3.13}, {"from": "A", "to": "A", "in which": "the guest moves 3.26 Å", "top, eV": 1.3}]}, "run_times": ["r²SCAN relaxation of the perfect supercell, in our DFT code (108 atoms): 61 s on 16 vCPUs (AMD EPYC).", "r²SCAN single points at the full cutoff, on the fine mesh with a search for lower electronic states, and on the coarse mesh, in our DFT code, 10 runs (107 to 108 atoms): 606 to 3,887 s each on 16 vCPUs (AMD EPYC, Intel Xeon).", "single points in PBEsol, RPBE, optB86b-vdW, in our DFT code, 4 runs (107 to 108 atoms): 134 to 2,625 s each on 8 vCPUs (AMD EPYC, Intel Xeon).", "relaxations of a reference crystal or molecule in each functional, in our DFT code, 8 runs (1 to 9 atoms): 4 to 87 s each on 8 vCPUs (AMD EPYC).", "a search for forms and paths with the learned potential PET-OMat-S 1.0, which only proposes structures (107 atoms): 785 s on 8 vCPUs (AMD EPYC).", "a stretch of the search for the lowest path, which is many r²SCAN relaxations and elastic bands, in our DFT code, 3 runs (107 atoms): 1,702 to 2,811 s each on 16 vCPUs (AMD EPYC, Intel Xeon).", "a search for single sites' forms with the learned potential PET-OMat-S 1.0, which only proposes structures, 2 runs (107 to 108 atoms): 75 to 229 s each on 4 vCPUs (AMD EPYC, Intel Xeon).", "r²SCAN relaxations of one site, in our DFT code, 2 runs (107 to 108 atoms): 74 to 442 s each on 8 vCPUs (AMD EPYC)."]}